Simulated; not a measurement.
{"formula": "Zr2Fe3Ga", "space_group": "P6_3/mmc", "property": "magnetic moments under pressure", "method": {"name": "r²SCAN, from cells of slightly less and more volume with the shape and atoms relaxed, at 0 K", "program": "dft", "known_error": "In our tests of r²SCAN on three strongly magnetic metals, the net moment's fall with pressure was within 12% of the measured one in two of them, but three times too small in YFe₂, and in 29 crystals whose d ln m/d ln V was 1 or more, another meta-GGA found no magnetic order in half, and typically differed by a factor of two in the rest."}, "notes": ["The remaining notes are on the crystal's structure and ground state.", "r²SCAN puts the magnetic metals Cr, Fe and Co too low in energy beside many of their compounds, so one that has been made can seem unstable, most of all where that element is among its competing phases.", "r²SCAN can give a metal moments that are too large, or that the real one lacks, and can choose the wrong order."], "values": {"log_moment_slope_with_log_volume": 1.23, "hydrostatic_bulk_modulus_GPa": 134}, "structure": {"cell": {"a": 5.046, "c": 8.258}, "sites": [["Zr", "4f", "1/3", "2/3", 0.063], ["Fe", "6h", 0.8283, 0.6566, 0.25], ["Ga", "2a", 0, 0, 0]], "relaxed_in": "r²SCAN", "starting_structure": "a calculated one from the Materials Project"}, "ground_state": {"method": "r²SCAN", "program": "dft", "energy_above_hull_meV_per_atom": 17, "magnetic_order": "antiferromagnetic"}, "notes_on_the_results": {"notes": ["With 2% less and more volume (steps of 0.02 in ln V), and the shape and atoms relaxed, in the same magnetic order, the pressure changes by +2.81 and −2.55 GPa, which is a bulk modulus of 134 GPa. Each 1% of volume changes a by 0.34% and c by 0.33%.", "The integral of the spin density's size, which is 1.52 μB per atom, changes by −2.47% when squeezed and by +2.45% when stretched, so d ln m/d ln V is 1.23."]}, "run_times": {"this_property": ["r²SCAN relaxation in a fixed cell, 5 runs (12 atoms, 600 k-points, spin-polarised): from 28 s (2 steps) to 47 s (3 steps) on 16 vCPUs (AMD EPYC), summing to 3.0 min."]}}